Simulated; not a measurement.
{"formula": "Mn2(PO4)F", "space_group": "C2/c", "property": "Raman spectrum", "method": {"name": "harmonic modes at Γ, from force constants by displacements in r²SCAN+U, and Raman tensors by perturbation theory in PBEsol, with Placzek's formula for a powder's areas at 532 nm and 300 K, off resonance", "program": "The DFT code, with our own scripts for the modes, their symmetries and their areas", "known_error": "In our tests on 11 magnets with a gap, ten of them with a U, half of 62 measured Raman lines were met within 1.2%, and nine in ten within 3.8%."}, "notes": ["Strongest means of largest area. Widths aren't calculated, and a narrow line may stand taller.", "At third order the DFT code takes a magnet only in a GGA without a U, whose gap is usually far too narrow, and the response may then be several times too large. So the lines' areas, the permittivity and any longitudinal frequency are unsettled, and nothing that rests on them counts as a value.", "Only a few kinds of bond are examined in naming a mode's motion, so it may also stretch others.", "Scattering by magnons is left out.", "The remaining notes are on the crystal's structure and ground state.", "In our tests on oxides of divalent Mn or Ni, the gap in r²SCAN with a U was mostly too narrow, by up to 1.8 eV.", "r²SCAN+U can choose the wrong magnetic order, or give one to a crystal that really has none."], "caution": "Some of these results are doubtful; see the notes after them.", "structure": {"cell": {"a": 13.455, "b": 6.519, "c": 10.133, "beta": 120.19}, "sites": [["Mn", "8f", 0.0554, 0.2345, 0.4951], ["Mn", "8f", 0.1555, 0.3964, 0.8507], ["P", "8f", 0.1757, 0.0935, 0.3064], ["O", "8f", 0.0839, 0.0356, 0.1422], ["O", "8f", 0.1325, 0.2814, 0.3559], ["O", "8f", 0.1936, 0.0829, 0.9174], ["O", "8f", 0.2105, 0.3554, 0.6879], ["F", "8f", 0.0137, 0.4059, 0.8916]], "relaxed_in": "r²SCAN+U (U = 1.7 eV on Mn)", "starting_structure": "a measured one from the Crystallography Open Database"}, "values": {"lines_allowed_by_symmetry": 48, "strongest_line_cm-1": null, "strongest_line_percent_of_area": null, "strongest_line_efficiency_1e-9_per_cm_per_sr": null, "total_efficiency_1e-9_per_cm_per_sr": null, "lines": [{"frequency_cm-1": 85, "symmetry": "Bg", "area_percent_of_strongest": null, "kinetic_energy_and_motion": "Mn 58%, O 21%"}, {"frequency_cm-1": 86, "symmetry": "Ag", "area_percent_of_strongest": null, "kinetic_energy_and_motion": "Mn 67%, O 15%"}, {"frequency_cm-1": 112, "symmetry": "Ag", "area_percent_of_strongest": null, "kinetic_energy_and_motion": "Mn 59%, O 27%"}, {"frequency_cm-1": 117, "symmetry": "Bg", "area_percent_of_strongest": null, "kinetic_energy_and_motion": "Mn 50%, O 38%"}, {"frequency_cm-1": 125, "symmetry": "Bg", "area_percent_of_strongest": null, "kinetic_energy_and_motion": "Mn 63%, O 29%"}, {"frequency_cm-1": 139, "symmetry": "Ag", "area_percent_of_strongest": null, "kinetic_energy_and_motion": "O 45%, Mn 40%"}, {"frequency_cm-1": 139, "symmetry": "Bg", "area_percent_of_strongest": null, "kinetic_energy_and_motion": "Mn 42%, O 34%"}, {"frequency_cm-1": 147, "symmetry": "Bg", "area_percent_of_strongest": null, "kinetic_energy_and_motion": "Mn 62%, O 27%"}, {"frequency_cm-1": 148, "symmetry": "Ag", "area_percent_of_strongest": null, "kinetic_energy_and_motion": "Mn 58%, O 27%"}, {"frequency_cm-1": 156, "symmetry": "Ag", "area_percent_of_strongest": null, "kinetic_energy_and_motion": "Mn 61%, O 27%"}, {"frequency_cm-1": 170, "symmetry": "Bg", "area_percent_of_strongest": null, "kinetic_energy_and_motion": "O 48%, Mn 32%"}, {"frequency_cm-1": 173, "symmetry": "Ag", "area_percent_of_strongest": null, "kinetic_energy_and_motion": "F 51%, Mn 28%, O 20%"}, {"frequency_cm-1": 183, "symmetry": "Bg", "area_percent_of_strongest": null, "kinetic_energy_and_motion": "Mn 44%, O 31%, F 18%"}, {"frequency_cm-1": 188, "symmetry": "Ag", "area_percent_of_strongest": null, "kinetic_energy_and_motion": "O 64%, Mn 26%; turns PO₄ groups"}, {"frequency_cm-1": 191, "symmetry": "Bg", "area_percent_of_strongest": null, "kinetic_energy_and_motion": "F 73%, Mn 17%; stretches Mn–F"}, {"frequency_cm-1": 195, "symmetry": "Ag", "area_percent_of_strongest": null, "kinetic_energy_and_motion": "Mn 59%, O 31%"}, {"frequency_cm-1": 210, "symmetry": "Ag", "area_percent_of_strongest": null, "kinetic_energy_and_motion": "F 57%, Mn 21%, O 18%"}, {"frequency_cm-1": 210, "symmetry": "Bg", "area_percent_of_strongest": null, "kinetic_energy_and_motion": "O 50%, Mn 43%"}, {"frequency_cm-1": 219, "symmetry": "Bg", "area_percent_of_strongest": null, "kinetic_energy_and_motion": "F 40%, O 32%, Mn 25%"}, {"frequency_cm-1": 237, "symmetry": "Ag", "area_percent_of_strongest": null, "kinetic_energy_and_motion": "O 60%, Mn 20%"}, {"frequency_cm-1": 251, "symmetry": "Ag", "area_percent_of_strongest": null, "kinetic_energy_and_motion": "Mn 55%, F 30%"}, {"frequency_cm-1": 252, "symmetry": "Bg", "area_percent_of_strongest": null, "kinetic_energy_and_motion": "Mn 44%, O 38%"}, {"frequency_cm-1": 270, "symmetry": "Bg", "area_percent_of_strongest": null, "kinetic_energy_and_motion": "Mn 47%, O 43%; stretches Mn–O"}, {"frequency_cm-1": 276, "symmetry": "Ag", "area_percent_of_strongest": null, "kinetic_energy_and_motion": "Mn 42%, O 40%; stretches Mn–O"}, {"frequency_cm-1": 291, "symmetry": "Bg", "area_percent_of_strongest": null, "kinetic_energy_and_motion": "O 41%, Mn 29%, P 22%"}, {"frequency_cm-1": 319, "symmetry": "Ag", "area_percent_of_strongest": null, "kinetic_energy_and_motion": "O 57%, Mn 30%; stretches Mn–O"}, {"frequency_cm-1": 340, "symmetry": "Ag", "area_percent_of_strongest": null, "kinetic_energy_and_motion": "O 67%, Mn 20%; stretches Mn–O"}, {"frequency_cm-1": 346, "symmetry": "Bg", "area_percent_of_strongest": null, "kinetic_energy_and_motion": "O 57%, Mn 25%; stretches Mn–O"}, {"frequency_cm-1": 383, "symmetry": "Bg", "area_percent_of_strongest": null, "kinetic_energy_and_motion": "F 82%; stretches Mn–F"}, {"frequency_cm-1": 400, "symmetry": "Ag", "area_percent_of_strongest": null, "kinetic_energy_and_motion": "F 92%; stretches Mn–F"}, {"frequency_cm-1": 413, "symmetry": "Bg", "area_percent_of_strongest": null, "kinetic_energy_and_motion": "O 96%; bends PO₄ groups"}, {"frequency_cm-1": 420, "symmetry": "Ag", "area_percent_of_strongest": null, "kinetic_energy_and_motion": "O 93%; bends PO₄ groups"}, {"frequency_cm-1": 446, "symmetry": "Ag", "area_percent_of_strongest": null, "kinetic_energy_and_motion": "O 96%; bends PO₄ groups"}, {"frequency_cm-1": 461, "symmetry": "Bg", "area_percent_of_strongest": null, "kinetic_energy_and_motion": "O 97%; bends PO₄ groups"}, {"frequency_cm-1": 562, "symmetry": "Bg", "area_percent_of_strongest": null, "kinetic_energy_and_motion": "O 68%, P 30%; bends PO₄ groups"}, {"frequency_cm-1": 566, "symmetry": "Ag", "area_percent_of_strongest": null, "kinetic_energy_and_motion": "O 73%, P 25%; bends PO₄ groups"}, {"frequency_cm-1": 584, "symmetry": "Bg", "area_percent_of_strongest": null, "kinetic_energy_and_motion": "O 76%, P 22%; bends PO₄ groups"}, {"frequency_cm-1": 587, "symmetry": "Ag", "area_percent_of_strongest": null, "kinetic_energy_and_motion": "O 74%, P 24%; bends PO₄ groups"}, {"frequency_cm-1": 602, "symmetry": "Ag", "area_percent_of_strongest": null, "kinetic_energy_and_motion": "O 76%, P 23%; bends PO₄ groups"}, {"frequency_cm-1": 614, "symmetry": "Bg", "area_percent_of_strongest": null, "kinetic_energy_and_motion": "O 81%, P 17%; bends PO₄ groups"}, {"frequency_cm-1": 968, "symmetry": "Bg", "area_percent_of_strongest": null, "kinetic_energy_and_motion": "O 99%; stretches P–O symmetrically"}, {"frequency_cm-1": 970, "symmetry": "Ag", "area_percent_of_strongest": null, "kinetic_energy_and_motion": "O 99%; stretches P–O symmetrically"}, {"frequency_cm-1": 1016, "symmetry": "Bg", "area_percent_of_strongest": null, "kinetic_energy_and_motion": "O 61%, P 39%; stretches P–O antisymmetrically"}, {"frequency_cm-1": 1025, "symmetry": "Ag", "area_percent_of_strongest": null, "kinetic_energy_and_motion": "O 58%, P 42%; stretches P–O antisymmetrically"}, {"frequency_cm-1": 1035, "symmetry": "Ag", "area_percent_of_strongest": null, "kinetic_energy_and_motion": "O 59%, P 40%; stretches P–O antisymmetrically"}, {"frequency_cm-1": 1064, "symmetry": "Ag", "area_percent_of_strongest": null, "kinetic_energy_and_motion": "O 60%, P 40%; stretches P–O antisymmetrically"}, {"frequency_cm-1": 1071, "symmetry": "Bg", "area_percent_of_strongest": null, "kinetic_energy_and_motion": "O 59%, P 40%; stretches P–O antisymmetrically"}, {"frequency_cm-1": 1114, "symmetry": "Bg", "area_percent_of_strongest": null, "kinetic_energy_and_motion": "O 58%, P 41%; stretches P–O antisymmetrically"}], "optical_modes_by_where_symmetry_allows_them": {"Raman": "24Ag + 24Bg", "infrared": "23Au + 22Bu"}, "mean_electronic_permittivity_in_PBEsol": null}, "ground_state": {"method": "r²SCAN+U", "program": "dft", "energy_above_hull_meV_per_atom": 0, "magnetic_order": "ferrimagnetic"}, "notes_on_the_results": {"notes": ["By the unsettled areas, the line of largest area, at 970 cm⁻¹ and of symmetry Ag, has an efficiency of 186 × 10⁻⁹ per cm and steradian, and 43% of the area of all the lines. Together, they have 434 × 10⁻⁹ per cm and steradian.", "In the vibration at 970 cm⁻¹, with the largest move of an atom taken as 0.1 Å, the first-order changes of length include +0.07 to +0.11 Å for P–O (1.54 Å long) and −0.07 to −0.04 Å for Mn–O (2.12 to 2.21 Å long, and changing most at 2.13).", "For the three strongest lines by the unsettled areas, the sites with at least 15% of the kinetic energy are: O2 (31%), O4 (28%), O1 (20%) and O3 (19%) in the Ag line at 970 cm⁻¹; F (51%) and Mn2 (19%) in the Ag line at 173 cm⁻¹; P (40%), O3 (30%) and O4 (16%) in the Ag line at 1035 cm⁻¹. An element's sites are numbered in the structure's order.", "With a least direct gap of only 2.17 eV in PBEsol, the Raman strengths are rough, and in our test a gap of 1.2 eV gave ZnO the wrong strongest line. They grow fast as a gap narrows, so any error in the gap shows in them, and a laser of 2.33 eV that is near the real gap, or above it, gives other strengths, by resonance.", "A separate calculation of its harmonic spectrum, by frozen waves, found no imaginary mode at its own wavevectors.", "The remaining notes are on the crystal's structure and ground state.", "Its opposed Mn moments are equal, as in an antiferromagnet, and it counts as ferrimagnetic only because no symmetry relates their sites."]}, "run_times": {"this_property": ["r²SCAN+U finite-difference Γ-point phonons with their ground state (32 atoms, 30 k-points, spin-polarised): 38 min on 16 vCPUs (AMD EPYC).", "PBEsol single point, 2 runs (32 atoms, 30 k-points, spin-polarised): 33 to 44 s each on 4 vCPUs (Intel Xeon).", "PBEsol single point (32 atoms, 108 k-points, spin-polarised): 41 s on 16 vCPUs (Intel Xeon).", "PBEsol DFPT Raman tensors and χ⁽²⁾ with their ground state (32 atoms, 48 k-points, 4×4×4 k-mesh for the field's response in a reduced basis, spin-polarised): 65 min on 16 vCPUs (Intel Xeon).", "PBEsol single point with band energies, 2 runs (32 atoms, 108 k-points, spin-polarised): 28 s (bands at 22 k-points) and 40 s (bands at 65 k-points) on 16 vCPUs (Intel Xeon).", "Together these used 28 vCPU-hours."]}}